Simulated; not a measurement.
{"series": "A free film of β (C2/m) Ga2O3 with (001) faces, 6 layers of cations thick, in a 2×1 cell, at its crystal's own lattice, with n × (O replaced by 2 F) on each face of the cell", "what_changes": "the number n", "about": "These values are gathered from the members' own records, and the series may have further members that aren't given here. A pair of members is compared in the methods that have both. The methods disagree on it if two put it in opposite orders, each by more than any stated margin, and it's otherwise too close to tell if one is within that margin. Signs are counted likewise. A percentage is null where the mean size is within the margin. Agreement between methods doesn't show that they're right.", "quantities": [{"quantity": "the mean surface energy of its two faces, against free HF and H2O at 0 K, in J/m²", "methods_and_checks": ["Single points, in VASP unless another code is named, on r²SCAN+rVV10 structures that the learned potential PET-MAD searched, at 0 K with static nuclei. One-shot HSE06 is HSE06's energy and levels on r²SCAN+rVV10's orbitals, without self-consistency. It hasn't been checked against measurements. A search with twice the effort, from another seed, found a lower form, by over 0.02 J/m², in 3 of 34 films with an ending or moved ions that keep their phase. The largest gain was 0.09 J/m², or 8% of their mean surface energy. The records give the forms so found, but a film with no such start may have missed as much."], "members": [{"member": "n = 1", "note": "It lies on another cut of the crystal than the one that breaks the fewest bonds, on which it ended higher or left its phase. Like films may lie on either cut, and a difference between them can be mainly due to that.", "r²SCAN+rVV10": 0.696, "r²SCAN": 0.5, "PBEsol": 0.494, "LDA": 0.554, "one-shot HSE06": 0.417}, {"member": "n = 2", "note": "It lies on another cut of the crystal than the one that breaks the fewest bonds, on which it ended higher or left its phase. Like films may lie on either cut, and a difference between them can be mainly due to that.", "r²SCAN+rVV10": -0.44, "r²SCAN": -0.601, "PBEsol": -0.453, "LDA": -0.512, "one-shot HSE06": -0.563}], "agreement": {"margin": 0.02, "all methods": {"on_each_member's_sign": {"agree": 2, "disagree": 0}, "on_each_pair's_order": {"agree": 1, "disagree": 0}}, "r²SCAN against r²SCAN+rVV10": {"on_each_member's_sign": {"agree": 2, "disagree": 0}, "on_each_pair's_order": {"agree": 1, "disagree": 0}, "mean_difference": -0.178, "mean_absolute_difference_as_percent_of_the_mean_size": 31.4, "mean_absolute_difference_in_changes_between_members_as_percent_of_their_mean_size": 3.1}, "PBEsol against r²SCAN+rVV10": {"on_each_member's_sign": {"agree": 2, "disagree": 0}, "on_each_pair's_order": {"agree": 1, "disagree": 0}, "mean_difference": -0.107, "mean_absolute_difference_as_percent_of_the_mean_size": 18.9, "mean_absolute_difference_in_changes_between_members_as_percent_of_their_mean_size": 16.6}, "LDA against r²SCAN+rVV10": {"on_each_member's_sign": {"agree": 2, "disagree": 0}, "on_each_pair's_order": {"agree": 1, "disagree": 0}, "mean_difference": -0.107, "mean_absolute_difference_as_percent_of_the_mean_size": 18.8, "mean_absolute_difference_in_changes_between_members_as_percent_of_their_mean_size": 6.2}, "one-shot HSE06 against r²SCAN+rVV10": {"on_each_member's_sign": {"agree": 2, "disagree": 0}, "on_each_pair's_order": {"agree": 1, "disagree": 0}, "mean_difference": -0.201, "mean_absolute_difference_as_percent_of_the_mean_size": 35.4, "mean_absolute_difference_in_changes_between_members_as_percent_of_their_mean_size": 13.7}}}, {"quantity": "the film's energy over the compound's usual crystal, against free HF and H2O at 0 K, in meV per cation", "methods_and_checks": ["Single points, in VASP unless another code is named, on r²SCAN+rVV10 structures that the learned potential PET-MAD searched, at 0 K with static nuclei. One-shot HSE06 is HSE06's energy and levels on r²SCAN+rVV10's orbitals, without self-consistency. It hasn't been checked against measurements. A search with twice the effort, from another seed, found a lower form, by over 0.02 J/m², in 3 of 34 films with an ending or moved ions that keep their phase. The largest gain was 0.09 J/m², or 8% of their mean surface energy. The records give the forms so found, but a film with no such start may have missed as much."], "members": [{"member": "n = 1", "note": "It lies on another cut of the crystal than the one that breaks the fewest bonds, on which it ended higher or left its phase. Like films may lie on either cut, and a difference between them can be mainly due to that.", "r²SCAN+rVV10": 134.8, "r²SCAN": 96.9, "PBEsol": 95.7, "LDA": 107.3, "one-shot HSE06": 80.7}, {"member": "n = 2", "note": "It lies on another cut of the crystal than the one that breaks the fewest bonds, on which it ended higher or left its phase. Like films may lie on either cut, and a difference between them can be mainly due to that.", "r²SCAN+rVV10": -85.3, "r²SCAN": -116.4, "PBEsol": -87.7, "LDA": -99.3, "one-shot HSE06": -109.1}], "agreement": {"margin": 3.0, "all methods": {"on_each_member's_sign": {"agree": 2, "disagree": 0}, "on_each_pair's_order": {"agree": 1, "disagree": 0}}, "r²SCAN against r²SCAN+rVV10": {"on_each_member's_sign": {"agree": 2, "disagree": 0}, "on_each_pair's_order": {"agree": 1, "disagree": 0}, "mean_difference": -34.5, "mean_absolute_difference_as_percent_of_the_mean_size": 31.3, "mean_absolute_difference_in_changes_between_members_as_percent_of_their_mean_size": 3.1}, "PBEsol against r²SCAN+rVV10": {"on_each_member's_sign": {"agree": 2, "disagree": 0}, "on_each_pair's_order": {"agree": 1, "disagree": 0}, "mean_difference": -20.8, "mean_absolute_difference_as_percent_of_the_mean_size": 18.9, "mean_absolute_difference_in_changes_between_members_as_percent_of_their_mean_size": 16.7}, "LDA against r²SCAN+rVV10": {"on_each_member's_sign": {"agree": 2, "disagree": 0}, "on_each_pair's_order": {"agree": 1, "disagree": 0}, "mean_difference": -20.8, "mean_absolute_difference_as_percent_of_the_mean_size": 18.9, "mean_absolute_difference_in_changes_between_members_as_percent_of_their_mean_size": 6.1}, "one-shot HSE06 against r²SCAN+rVV10": {"on_each_member's_sign": {"agree": 2, "disagree": 0}, "on_each_pair's_order": {"agree": 1, "disagree": 0}, "mean_difference": -39.0, "mean_absolute_difference_as_percent_of_the_mean_size": 35.4, "mean_absolute_difference_in_changes_between_members_as_percent_of_their_mean_size": 13.8}}}, {"quantity": "the film's gap, in eV", "methods_and_checks": ["Single points, in VASP unless another code is named, on r²SCAN+rVV10 structures that the learned potential PET-MAD searched, at 0 K with static nuclei. One-shot HSE06 is HSE06's energy and levels on r²SCAN+rVV10's orbitals, without self-consistency. The crystals' ionisation energies in HSE06, one-shot or self-consistent, against 9 from photoemission on oxides and GaN: 7% off on average (our mark is 10%), and 3 are too large in size; the changes between them are 71% off (mark 50%), and 24 of 27 go the right way. This missed our marks. A search with twice the effort, from another seed, found a lower form, by over 0.02 J/m², in 3 of 34 films with an ending or moved ions that keep their phase. The largest gain was 0.09 J/m², or 8% of their mean surface energy. The records give the forms so found, but a film with no such start may have missed as much. One-shot gaps are wider than self-consistent ones by 10% in TiO2, 32% in CeO2, and within 5% of them in our other compounds that had both."], "members": [{"member": "n = 1", "note": "It lies on another cut of the crystal than the one that breaks the fewest bonds, on which it ended higher or left its phase. Like films may lie on either cut, and a difference between them can be mainly due to that.", "r²SCAN+rVV10": 2.19, "one-shot HSE06": 3.42}, {"member": "n = 2", "note": "It lies on another cut of the crystal than the one that breaks the fewest bonds, on which it ended higher or left its phase. Like films may lie on either cut, and a difference between them can be mainly due to that.", "r²SCAN+rVV10": 3.22, "one-shot HSE06": 4.4}], "agreement": {"margin": 0.05, "one-shot HSE06 against r²SCAN+rVV10": {"on_each_member's_sign": {"agree": 2, "disagree": 0}, "on_each_pair's_order": {"agree": 1, "disagree": 0}, "mean_difference": 1.21, "mean_absolute_difference_as_percent_of_the_mean_size": 44.5, "mean_absolute_difference_in_changes_between_members_as_percent_of_their_mean_size": 4.9}}}, {"quantity": "the crystal's ionisation energy through the film's faces, as their mean, in eV", "methods_and_checks": ["Single points, in VASP unless another code is named, on r²SCAN+rVV10 structures that the learned potential PET-MAD searched, at 0 K with static nuclei. One-shot HSE06 is HSE06's energy and levels on r²SCAN+rVV10's orbitals, without self-consistency. The crystals' ionisation energies in HSE06, one-shot or self-consistent, against 9 from photoemission on oxides and GaN: 7% off on average (our mark is 10%), and 3 are too large in size; the changes between them are 71% off (mark 50%), and 24 of 27 go the right way. This missed our marks. A search with twice the effort, from another seed, found a lower form, by over 0.02 J/m², in 3 of 34 films with an ending or moved ions that keep their phase. The largest gain was 0.09 J/m², or 8% of their mean surface energy. The records give the forms so found, but a film with no such start may have missed as much. One-shot gaps are wider than self-consistent ones by 10% in TiO2, 32% in CeO2, and within 5% of them in our other compounds that had both."], "members": [{"member": "n = 1", "note": "It lies on another cut of the crystal than the one that breaks the fewest bonds, on which it ended higher or left its phase. Like films may lie on either cut, and a difference between them can be mainly due to that.", "r²SCAN+rVV10": 8.75, "one-shot HSE06": 9.59}, {"member": "n = 2", "note": "It lies on another cut of the crystal than the one that breaks the fewest bonds, on which it ended higher or left its phase. Like films may lie on either cut, and a difference between them can be mainly due to that.", "r²SCAN+rVV10": 8.98, "one-shot HSE06": 9.83}], "agreement": {"margin": 0.05, "one-shot HSE06 against r²SCAN+rVV10": {"on_each_member's_sign": {"agree": 2, "disagree": 0}, "on_each_pair's_order": {"agree": 1, "disagree": 0}, "mean_difference": 0.845, "mean_absolute_difference_as_percent_of_the_mean_size": 9.5, "mean_absolute_difference_in_changes_between_members_as_percent_of_their_mean_size": 4.3}}}, {"quantity": "the energy of the change from the bare film, against free HF and H2O at 0 K, in eV for each (O replaced by 2 F)", "methods_and_checks": ["Single points, in VASP unless another code is named, on r²SCAN+rVV10 structures that the learned potential PET-MAD searched, at 0 K with static nuclei. One-shot HSE06 is HSE06's energy and levels on r²SCAN+rVV10's orbitals, without self-consistency. It hasn't been checked against measurements. A search with twice the effort, from another seed, found a lower form, by over 0.02 J/m², in 3 of 34 films with an ending or moved ions that keep their phase. The largest gain was 0.09 J/m², or 8% of their mean surface energy. The records give the forms so found, but a film with no such start may have missed as much."], "members": [{"member": "n = 1", "note": "It lies on another cut of the crystal than the one that breaks the fewest bonds, on which it ended higher or left its phase. Like films may lie on either cut, and a difference between them can be mainly due to that.", "r²SCAN+rVV10": -2.087, "r²SCAN": -1.999, "PBEsol": -1.714, "LDA": -2.078, "one-shot HSE06": -1.748}, {"member": "n = 2", "note": "It lies on another cut of the crystal than the one that breaks the fewest bonds, on which it ended higher or left its phase. Like films may lie on either cut, and a difference between them can be mainly due to that.", "r²SCAN+rVV10": -2.364, "r²SCAN": -2.279, "PBEsol": -1.958, "LDA": -2.279, "one-shot HSE06": -2.013}], "agreement": {"margin": 0.03, "all methods": {"on_each_member's_sign": {"agree": 2, "disagree": 0}, "on_each_pair's_order": {"agree": 1, "disagree": 0}}, "r²SCAN against r²SCAN+rVV10": {"on_each_member's_sign": {"agree": 2, "disagree": 0}, "on_each_pair's_order": {"agree": 1, "disagree": 0}, "mean_difference": 0.0865, "mean_absolute_difference_as_percent_of_the_mean_size": 3.9, "mean_absolute_difference_in_changes_between_members_as_percent_of_their_mean_size": 1.1}, "PBEsol against r²SCAN+rVV10": {"on_each_member's_sign": {"agree": 2, "disagree": 0}, "on_each_pair's_order": {"agree": 1, "disagree": 0}, "mean_difference": 0.39, "mean_absolute_difference_as_percent_of_the_mean_size": 17.5, "mean_absolute_difference_in_changes_between_members_as_percent_of_their_mean_size": 11.9}, "LDA against r²SCAN+rVV10": {"on_each_member's_sign": {"agree": 2, "disagree": 0}, "on_each_pair's_order": {"agree": 1, "disagree": 0}, "mean_difference": 0.047, "mean_absolute_difference_as_percent_of_the_mean_size": 2.1, "mean_absolute_difference_in_changes_between_members_as_percent_of_their_mean_size": 27.4}, "one-shot HSE06 against r²SCAN+rVV10": {"on_each_member's_sign": {"agree": 2, "disagree": 0}, "on_each_pair's_order": {"agree": 1, "disagree": 0}, "mean_difference": 0.345, "mean_absolute_difference_as_percent_of_the_mean_size": 15.5, "mean_absolute_difference_in_changes_between_members_as_percent_of_their_mean_size": 4.3}}}, {"quantity": "the mean surface stress, in N/m", "methods_and_checks": ["Single points, in VASP unless another code is named, on r²SCAN+rVV10 structures that the learned potential PET-MAD searched, at 0 K with static nuclei. One-shot HSE06 is HSE06's energy and levels on r²SCAN+rVV10's orbitals, without self-consistency. It hasn't been checked against measurements. A search with twice the effort, from another seed, found a lower form, by over 0.02 J/m², in 3 of 34 films with an ending or moved ions that keep their phase. The largest gain was 0.09 J/m², or 8% of their mean surface energy. The records give the forms so found, but a film with no such start may have missed as much."], "members": [{"member": "n = 1", "note": "It lies on another cut of the crystal than the one that breaks the fewest bonds, on which it ended higher or left its phase. Like films may lie on either cut, and a difference between them can be mainly due to that.", "r²SCAN+rVV10": -1.56}, {"member": "n = 2", "note": "It lies on another cut of the crystal than the one that breaks the fewest bonds, on which it ended higher or left its phase. Like films may lie on either cut, and a difference between them can be mainly due to that.", "r²SCAN+rVV10": -0.33}]}]}